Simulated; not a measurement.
{"formula": "CaPdGe", "space_group": "Imm2", "property": "band gap", "method": {"name": "HSE06, without phonons or spin–orbit coupling", "program": "dft", "known_error": "In our tests HSE06 closed several narrow gaps, of up to 0.3 eV, and an optical one of 0.75 eV. A zero can also be false where the real crystal has a lower symmetry."}, "values": {"band_gap_eV": 0.0}, "structure": {"cell": {"a": 4.395, "b": 7.19, "c": 7.539}, "sites": [["Ca", "2a", 0, 0, 0], ["Ca", "2b", 0, 0.5, 0.0976], ["Pd", "4d", 0, 0.2063, 0.3873], ["Ge", "4d", 0, 0.314, 0.7154]], "relaxed_in": "r²SCAN", "starting_structure": "a calculated one from the Open Quantum Materials Database"}, "ground_state": {"method": "r²SCAN", "program": "dft", "energy_above_hull_meV_per_atom": 0, "band_gap_eV": 0.0, "magnetic_order": "none"}, "run_times": {"this_property": ["HSE06 single point with band energies (6 atoms, 144 k-points, bands at 6 k-points): 31 s on 16 vCPUs (AMD EPYC)."]}}